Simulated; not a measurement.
{"formula": "Cd2OSe", "space_group": "I-42d", "property": "Pockels effect", "method": {"name": "r²SCAN perturbation theory for χ⁽²⁾, the Raman tensors, the Born charges and the vibrations at Γ, in a clamped cell at 0 K and at low optical frequency", "program": "The DFT code, with our own scripts for combining those by Veithen, Gonze and Ghosez's formula", "known_error": "The error of these figures isn't known, since our tests against measurement counted no such run."}, "notes": ["The remaining notes are on the crystal's structure and ground state.", "The gap of an oxide of Zn, Cd, In or tetravalent Sn in r²SCAN is often half the real one."], "caution": "Some of these results are doubtful; see the notes after them.", "structure": {"cell": {"a": 5.609, "c": 10.962}, "sites": [["Cd", "8d", 0.1815, 0.25, 0.125], ["O", "4a", 0, 0, 0], ["Se", "4b", 0, 0, 0.5]], "relaxed_in": "r²SCAN", "starting_structure": "a calculated one from the Alexandria database"}, "values": {"largest_r_pm_per_V": null, "largest_n3r_pm_per_V": null, "largest_n3r_over_the_permittivity_along_the_field_pm_per_V": null}, "ground_state": {"method": "r²SCAN", "program": "dft", "energy_above_hull_meV_per_atom": 84, "magnetic_order": "none"}, "notes_on_the_results": {"notes": ["This run failed a check, so its figures are only in these notes, as calculated, and aren't given as values. In r²SCAN the gap is only 0.29 eV, under our limit of 0.3 eV, below which a response of third order may be far off. In r²SCAN the least direct gap is only 0.29 eV, under our limit of 0.7 eV, below which a response of third order depends strongly on the gap, and may not be converged. In r²SCAN the least direct gap is only 0.29 eV, under our limit of 0.3 eV, below which the response to a field may not be converged.", "The electrons' response keeps r²SCAN's own gap, which is about 0.3 eV on its k-mesh, though a mesh can miss the band edges. The cell is clamped, as above its acoustic resonances, so the part that a piezoelectric strain adds is left out.", "r in pm/V, with its electrons' and its ions' parts in brackets, and x, y and z along a, b and c: r₄₁ = −0.64 (−0.53, −0.12), r₆₃ = −0.32 (−0.62, +0.31), and symmetry gives the rest.", "The largest coefficient for any polarisation of the light and direction of the field is 0.66 pm/V, for light polarised at θ = 47° from z and φ = 45° from x, and a field at θ = 75° from z and φ = 45° from x. The clamped permittivity along that field is 12.7.", "Of that coefficient, taken as positive, the electrons give +0.59 pm/V and the ions +0.07. The ions' largest parts come from the vibrations at 167 cm⁻¹ (+1.14 pm/V, with its kinetic energy 70% on Se and 29% on Cd), 86 cm⁻¹ (−0.32 pm/V, with 90% on Cd) and 371 cm⁻¹ (−0.32 pm/V, with 93% on O).", "The electrons' refractive index n at low frequency is 2.667 for light polarised across c and 2.898 along it. A field E changes the refractive index n by −n³rE/2.", "The product n³r reaches 14.2 pm/V, for about the same light and field as r.", "The ratio of n³r to the clamped permittivity along the field reaches 1.12 pm/V, for about the same light and field as r."]}, "run_times": {"this_property": ["r²SCAN DFPT Raman tensors and χ⁽²⁾ with their ground state (8 atoms, 4×4×4 k-mesh, 8×8×8 k-mesh for the density and further k-points of its own for the field's response): 4.7 min on 16 vCPUs (AMD EPYC).", "r²SCAN DFPT Γ-point phonons, permittivity and Born charges with their ground state (8 atoms, 245 k-points, further k-points of its own for the field's response): 74 s on 16 vCPUs (AMD EPYC).", "Together these used 95 vCPU-minutes."]}}